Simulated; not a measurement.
{"title": "SiCl₂(g) → SiCl₂*, at the two atoms of one dimer (bare Ge and bare Ge) on Si(001)-2×1", "sort": "addition to dangling bonds", "process": "epitaxy on Si from the vapour, or its doping, pretreatment or contamination", "equation": "SiCl₂(g) → SiCl₂*", "surface": "Si(001)-2×1: rows of dimers, eight to a cell. It is clean. The site is the two atoms of one dimer (Ge and Ge), which are bare. In the equation, * marks a group on the surface.", "molecules": ["dichlorosilylene"], "series": [{"series": "addition to dangling bonds, as the reaction changes (crystal: Si; face: (001)-2×1; cover of the other sites: none; at the two atoms of one dimer (bare Ge and bare Ge))", "what_changes": "the reaction", "here": "SiCl₂(g) → SiCl₂*"}, {"series": "addition to dangling bonds, as the site's atoms change (reaction: SiCl₂(g) → SiCl₂*; crystal: Si; face: (001)-2×1; cover of the other sites: none; site: the two atoms of one dimer)", "what_changes": "the site's atoms", "here": "at the two atoms of one dimer (bare Ge and bare Ge)"}, {"series": "addition to dangling bonds, as the cover of the other sites changes (reaction: SiCl₂(g) → SiCl₂*; crystal: Si; face: (001)-2×1; at the two atoms of one dimer (bare Ge and bare Ge))", "what_changes": "the cover of the other sites", "here": "none"}, {"series": "addition to dangling bonds, as the site changes (reaction: SiCl₂(g) → SiCl₂*; crystal: Si; face: (001)-2×1; cover of the other sites: none; site's atoms: Ge and Ge)", "what_changes": "the site", "here": "at the two atoms of one dimer (bare Ge and bare Ge)"}], "method": {"slab": "The slab has 7 atomic layers, and was built at the bulk's r²SCAN+rVV10 lattice constants. Its lowest two layers are held, as is the underside's ending of H. The top's reconstruction and cover were chosen, and weren't tested against others. For this record DFT relaxed all but the 64 held atoms of the slab's 144 (Ge₂Si₁₁₀H₃₂), in a periodic cell of 15.37 by 15.37 Å at 90° (2.36 nm²) that is 27.5 Å high.", "dft": "Plane-wave PAW DFT in our DFT code, with a cutoff of 510 eV (around which the plane waves fade out), the single k-point (0.25, 0.25), Gaussian smearing of 0.02 eV and a dipole correction. Each gas is one molecule in a box, at the same cutoff. Structures were converged on r²SCAN+rVV10's own forces, to 0.03 eV/Å unless a doubt says otherwise, by our optimiser, in which a learned potential only chooses the next point. Each energy is then a single point with a search for lower electronic states, magnetic ones included. The values in HSE06-D3(BJ), rev-vdW-DF2 and RPBE are such single points on r²SCAN+rVV10's structures, and not those methods' own minima or saddles. RPBE has no dispersion term, so can put a state that dispersion binds, as it does a large adsorbed molecule, far too high.", "search": "Paths were searched with the potential PET-MAD (PET-MAD-S 1.6, learned from r²SCAN without spin), with D3(BJ) added. From 1 choice of reacting atoms it relaxed 116 poses with the bonds half made, tried to climb from 10 of them to saddles, and drove the bonds from 10 other starts, and found 7 paths, repeats included. One of the lowest paths was then tried in DFT. A lower path, or another reaction altogether, may exist. Any barrier between the gas and the path's start wasn't searched for in DFT.", "zero_point_terms": "They are harmonic, from the vibrations of 9 atoms at and around the reacting bonds, with all the others held. Each is for r²SCAN+rVV10's own states, and needn't suit a method whose value is between others."}, "known_errors": ["This sort of step missed our check against measurements. Against the measured activation energy of acetylene's sticking on Si(001), with zero-point terms added and the lowest of our mechanisms, r²SCAN+rVV10 was 0.50 eV too low (311% of its size). On the same structures the error was 0.48 eV (302%) in HSE06-D3(BJ), 0.41 eV (255%) in rev-vdW-DF2, 0.01 eV (6%) in RPBE. An apparent activation energy of sticking is only a rough measure of the saddle's energy from the gas.", "In 94 random steps of this kind, a second search with two to four times the tries found a path more than 0.1 eV lower, or one with no barrier, in 6, where barriers averaged 1.0 eV. Six slower ones hadn't ended, and neither search can find a mechanism that wasn't among its routes.", "On our structures, mostly of non-metals, VASP's single points repeated 133 of r²SCAN+rVV10's barriers to 0.008 eV on average (1% of their mean size), and 159 reaction energies to 0.012 eV (1%). A finer k-mesh moved such values by under 0.01 eV on average (under 1%), and by 0.17 eV at most.", "Energies are electronic ones, extrapolated to no smearing, with no zero-point, thermal or entropy terms and no spin–orbit coupling. They hold for this slab and coverage, and the slab's size wasn't varied for this case."], "reacting_bonds": {"site_and_mechanism": "the Si atom bridges the two sites", "bonds_to_form": ["Si145–Ge11", "Si145–Ge12"]}, "outcome": "No barrier was found along this path. DFT followed it downhill to the reacted state. It starts 0.22 eV below the reactants apart, with the gas's nearest atom 4.0 Å from one of the surface's.", "values": [{"quantity": "barrier from the path's start to its end", "definition": "No saddle was found, in r²SCAN+rVV10. The other methods didn't test that.", "eV": {"r²SCAN+rVV10": 0.0}}, {"quantity": "reaction energy", "definition": "The energy of the path's end less that of the reactants apart. It's negative where the step releases energy. The product is the minimum in which this path ends, and may not be the lowest.", "eV": {"r²SCAN+rVV10": -2.26, "HSE06-D3(BJ)": -2.26, "rev-vdW-DF2": -1.74, "RPBE": -1.19}, "agreement": "The slab's 3 methods with dispersion agree on the sign, and span 0.52 eV, or 23% of r²SCAN+rVV10's value. RPBE, without dispersion, has the same sign as r²SCAN+rVV10.", "zero_point_term_to_add_eV": {"r²SCAN+rVV10": 0.07}}], "notes": ["HSE06-D3(BJ)'s values are less sure, since the program warned of the surface before the step and the path's end (dispersion reference change)."], "states": {"about": "All of these are r²SCAN+rVV10's, unless a key names another method. An atom's number is its place in the cell, and a bonded neighbour is any atom within about 1.3 times the sum of the covalent radii, which at a saddle can be a mere contact. Energies count from the surface before the step, with any arriving gas far away. Bader's charges are left out where their basins were doubtful, and on a slab with covalent bonds between like atoms, where their signs can mislead. Löwdin's are on another scale, and are too positive by the electrons that their orbitals miss, as their mean shows. A slab's gap and edges are those of the whole thin slab at its k-points, surface states and underside included, so they aren't the material's own. Those points omit Γ, so they can overstate even the slab's gap, and serve only to compare states. Where a molecule has no bound empty level, its LUMO is a state of its box. The dipole is the whole cell's, and is positive where its positive end is on top.", "in_order": [{"state": "the surface before the step", "is": "a minimum", "bonded_neighbours_Å": {"Ge11": "Si23 2.38, Si27 2.38, Ge12 2.52", "Ge12": "Si28 2.47, Si24 2.47, Ge11 2.52"}, "loewdin_charges_e": {"Ge11": 0.19, "Ge12": -0.13, "mean of all atoms": 0.04}, "gap_eV": {"r²SCAN+rVV10": 0.61, "HSE06-D3(BJ)": 0.98}, "band_edges_from_the_vacuum_eV": {"r²SCAN+rVV10": {"highest_filled": -5.32, "lowest_empty": -4.72}, "HSE06-D3(BJ)": {"highest_filled": -5.48, "lowest_empty": -4.5}}, "dipole_e_Å": -0.29}, {"state": "the arriving gas", "is": "a molecule of SiCl₂", "bonded_neighbours_Å": {"Si145": "Cl146 2.08, Cl147 2.08"}, "loewdin_charges_e": {"Si145": 0.6, "mean of all atoms": 0.06}, "homo_lumo_gap_eV": {"r²SCAN+rVV10": 3.3, "HSE06-D3(BJ)": 4.12}}, {"state": "the path's start", "is": "no minimum, but the point from which DFT's free relaxation began, as the potential's search placed it", "energy_eV": -0.22, "lengths_Å": {"Si145–Ge11": 4.28, "Si145–Ge12": 3.98}}, {"state": "the path's end", "is": "a minimum", "energy_eV": -2.26, "lengths_Å": {"Si145–Ge11": 2.35, "Si145–Ge12": 2.35}, "bonded_neighbours_Å": {"Ge11": "Si145 2.35, Si23 2.39, Si27 2.39, Ge12 2.67", "Ge12": "Si145 2.35, Si24 2.38, Si28 2.38, Ge11 2.67", "Si145": "Cl147 2.05, Cl146 2.05, Ge11 2.35, Ge12 2.35"}, "loewdin_charges_e": {"Ge11": -0.12, "Ge12": -0.14, "Si145": 0.77, "mean of all atoms": 0.04}, "gap_eV": {"r²SCAN+rVV10": 0.62, "HSE06-D3(BJ)": 1.0}, "dipole_e_Å": -0.34}]}, "structures": {"about": "Positions in Å of the reacting groups and the atoms that hold them, with the vacuum along +z. The slab is periodic in its plane, so two bonded atoms may be printed a cell apart. The minima and saddles are r²SCAN+rVV10's.", "the path's start": "Ge11 8.62 7.69 14.69; Ge12 11.04 7.69 15.46; Si23 7.78 5.64 13.81; Si24 11.45 5.88 13.83; Si27 7.78 9.73 13.81; Si28 11.45 9.50 13.82; Si145 9.12 8.07 18.93; Cl146 9.90 6.77 20.36; Cl147 9.61 9.92 19.75", "the path's end": "Ge11 8.23 7.69 14.95; Ge12 10.90 7.69 15.01; Si23 7.80 5.64 13.80; Si24 11.43 5.74 13.76; Si27 7.80 9.74 13.80; Si28 11.43 9.64 13.76; Si145 9.52 7.69 16.91; Cl146 9.61 6.01 18.08; Cl147 9.61 9.36 18.08"}, "run_times": ["relaxations with the learned potential PET-MAD and D3(BJ) (144 atoms): 112 s on 8 vCPUs (AMD EPYC).", "r²SCAN+rVV10 relaxation in our DFT code, with the learned potential PET-MAD choosing the steps, 4 runs (144 to 147 atoms): 55 to 248 s each on 16 vCPUs (AMD EPYC).", "r²SCAN+rVV10 single point in our DFT code, with a search for lower electronic states, 6 runs (144 to 147 atoms): 121 to 222 s each on 16 vCPUs (AMD EPYC).", "search for the step's paths with the learned potential PET-MAD and D3(BJ) (147 atoms): 1,553 s on 16 vCPUs (Intel Xeon).", "r²SCAN+rVV10 relaxation of a molecule in our DFT code, with the learned potential PET-MAD choosing the steps (3 atoms): 15 s on 8 vCPUs (AMD EPYC).", "r²SCAN+rVV10 single point of a molecule in our DFT code, with a search for lower electronic states (3 atoms): 24 s on 8 vCPUs (AMD EPYC).", "r²SCAN+rVV10 search for saddles and their ends in our DFT code, with the learned potential PET-MAD choosing the steps (147 atoms): 258 s on 16 vCPUs (AMD EPYC).", "rev-vdW-DF2 single point of a molecule in our DFT code, with a search for lower electronic states (3 atoms): 11 s on 8 vCPUs (AMD EPYC).", "RPBE single point of a molecule in our DFT code, with a search for lower electronic states (3 atoms): 6 s on 8 vCPUs (AMD EPYC).", "HSE06-D3(BJ) single point of a molecule in our DFT code, with a search for lower electronic states (3 atoms): 16 s on 8 vCPUs (AMD EPYC).", "rev-vdW-DF2 single point in our DFT code, with a search for lower electronic states, 2 runs (144 to 147 atoms): 60 to 94 s each on 16 vCPUs (AMD EPYC).", "RPBE single point in our DFT code, with a search for lower electronic states, 2 runs (144 to 147 atoms): 62 to 78 s each on 16 vCPUs (AMD EPYC).", "HSE06-D3(BJ) single point in our DFT code, with a search for lower electronic states (144 atoms): 25 s on one H200.", "HSE06-D3(BJ) single point in our DFT code, with a search for lower electronic states (147 atoms): 30 s on one H100.", "r²SCAN+rVV10 force constants by finite differences in our DFT code, 2 runs (144 to 147 atoms): 476 to 876 s each on 16 vCPUs (AMD EPYC).", "r²SCAN+rVV10 force constants by finite differences in our DFT code (3 atoms): 42 s on 8 vCPUs (AMD EPYC)."]}